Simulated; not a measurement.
{"formula": "V5Si3", "space_group": "I4/mcm", "property": "relaxed structure and ground state", "method": {"name": "PBE+D3", "program": "dft", "in_general": "The crystal is relaxed with density functional theory in a plane-wave PAW code, using PBE+D3, with spin. That is PBE, a GGA functional, with the D3(BJ) correction for dispersion forces. DFT starts from a learned potential's guess (PET-MAD or PET-OMat) where that lies near the starting structure, and from the starting structure too where the guess goes far. A few collinear magnetic orders are tried wherever a moment survives, and the relaxation keeps the starting symmetry unless such an order lowers it. All this is at 0 K, for perfectly ordered crystals, without zero-point energy, spin–orbit coupling or a Hubbard U."}, "values": {"volume_Å3_per_atom": 12.53, "density_g_per_cm3": 5.62, "formation_energy_eV_per_atom": -0.659, "band_gap_eV": 0.0, "magnetic_order": "none"}, "structure": {"cell": {"a": 9.278, "c": 4.657}, "sites": [["V", "4b", 0, 0.5, 0.25], ["V", "16k", 0.0748, 0.2248, 0], ["Si", "4a", 0, 0, 0.25], ["Si", "8h", 0.1662, 0.6662, 0]], "relaxed_in": "PBE+D3", "starting_structure": "a measured one from the Crystallography Open Database", "before_relaxation": {"space_group": "I4/mcm", "cell": {"a": 9.429, "c": 4.756}, "sites": [["V", "4b", 0, 0.5, 0.25], ["V", "16k", 0.074, 0.223, 0], ["Si", "4a", 0, 0, 0.25], ["Si", "8h", 0.17, 0.67, 0]]}}, "measured": ["Measured at an unlisted temperature: a = 9.429 Å and c = 4.756 Å (Acta Chemica Scandinavica 9, 1107, 1955; COD 1539602). The relaxed volume is 5.2% smaller. In the measured cell, the relaxed fractional coordinates put every atom within 0.06 Å of its measured place."], "notes_on_the_results": {"notes": ["Relaxed V₅Si₃: space group I4/mcm, 16 atoms in the primitive cell, 12.53 Å³ per atom, 5.62 g/cm³", "Neighbours: V1 has 10 V (2 at 2.33 and 8 at 2.89 Å) and 4 Si at 2.47 Å. V2 has 6 Si at 2.45 to 2.68 Å and 9 V at 2.63 to 3.11 Å. Si1 has 2 Si at 2.33 Å and 8 V at 2.49 Å. Si2 has 10 V at 2.45 to 2.68 Å.", "Formation energy: −0.659 eV per atom, from bcc V (space group Im-3m) and Si (space group Fd-3m).", "Magnetism: no moments. No lower state came from starting with parallel or opposed spins.", "Band gap (PBE+D3): none, so it is a metal. The density of states at the Fermi level, averaged over about 0.1 eV, is 0.63 per eV per atom."]}, "run_times": {"this_calculation": ["PBE+D3 single point, 16 runs: from 5 s (16 atoms, 45 k-points, spin-polarised) to 70 s (32 atoms, 80 k-points, spin-polarised, light settings) on 4 vCPUs, summing to 7.6 min.", "PBE+D3 relaxation (16 atoms, 180 k-points, 6 steps): 12 s on 4 vCPUs (AMD EPYC).", "PBE+D3 single point with band energies (16 atoms, 320 k-points, bands at 129 k-points): 10 s on 16 vCPUs (Intel Xeon).", "s-dftd3, D3 dispersion energies at several volumes (16 atoms): 1 s on 4 vCPUs (Intel Xeon).", "Together these used 34 vCPU-minutes."]}}